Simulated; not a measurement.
{"formula": "Sr2Pd4In3Bi", "space_group": "P-4m2", "property": "orbital make-up of the electronic states", "method": {"name": "r²SCAN, with Löwdin's projections of the states", "program": "our DFT code", "known_error": "In our tests on 61 crystals, our DFT code and VASP agreed within 0.05 eV on a centre and 1 point on a share nine times in ten, but another choice of orbitals often changes a share by 10 to 60% of itself, and typically moves a centre by 0.1 eV, or by 0.3 for an early metal's d and 0.7 for a metal's p."}, "notes": ["Our DFT code projects the states on free atoms' orbitals, made orthogonal by Löwdin's method, and our own script averages over energy, so counts and shares are approximate.", "A shell's centre is the mean energy of the middle 80% of its filled states, over all its element's atoms, and its marks are the means around their 10% and 90% points. Its count includes its share of the bonds, so a formally empty shell has one too.", "Energies are from the Fermi level, and states are counted down to −12 eV, or −17 for In 5s, In 5p, Bi 6s and Bi 6p. A shell may have gaps between its marks, so its centre is a mean and needn't be a level. Weight in a distant band can pull a mark far out, and the centre too.", "Densities of states are of both spins, and are converged to about 5%, except beside narrow peaks and in dips. Those at the Fermi level are averaged over about 0.1 eV, so beside a steep edge they take in its tail.", "The rest of the states lies in shells that aren't named, such as most elements' outer s, or in no orbital, as between the atoms. Most metals' empty p shells aren't projected on, so their neighbours' counts and shares take in part of that weight.", "The empty d shell of Sr is projected on for the shares, and not for the counts.", "The d shell of Sr is wide enough to take in part of the neighbours' states, so its weight at the Fermi level can be too high.", "These states are calculated without spin–orbit coupling, which would split Bi 6p and In 5p."], "values": {"filled_shells": {"Pd 4d": {"electrons_per_atom": 9.4, "centre_eV": -3.0, "lower_mark_eV": -4.1, "upper_mark_eV": -2.0}, "In 5s": {"electrons_per_atom": 1.4, "centre_eV": -5.62, "lower_mark_eV": -7.1, "upper_mark_eV": -1.3}, "In 5p": {"electrons_per_atom": 2.2, "centre_eV": -2.43, "lower_mark_eV": -4.9, "upper_mark_eV": -0.4}, "Bi 6s": {"electrons_per_atom": 1.7, "centre_eV": -11.25, "lower_mark_eV": -11.9, "upper_mark_eV": -4.9}, "Bi 6p": {"electrons_per_atom": 3.5, "centre_eV": -3.09, "lower_mark_eV": -5.8, "upper_mark_eV": -0.5}}, "states_at_the_fermi_level_per_eV_per_atom": 0.39, "mean_states_per_eV_per_atom_in_ranges_from_the_fermi_level": {"−1.5 to 0 eV": 0.44, "−0.3 to 0 eV": 0.43, "0 to 0.3 eV": 0.43, "0 to 1.5 eV": 0.45}, "shares_at_the_fermi_level_percent": {"In 5p": 38, "Pd 4d": 19, "Sr 4d": 17, "Bi 6p": 10, "In 5s": 6, "Bi 6s": 1, "the rest": 9}, "states_at_the_fermi_level_per_eV_per_atom_of_its_element": {"Sr 4d": 0.33, "Pd 4d": 0.19, "In 5s": 0.076, "In 5p": 0.49, "Bi 6s": 0.042, "Bi 6p": 0.39}}, "structure": {"cell": {"a": 4.766, "c": 10.588}, "sites": [["Sr", "2g", 0, 0.5, 0.2366], ["Pd", "1a", 0, 0, 0], ["Pd", "1b", 0.5, 0.5, 0], ["Pd", "2g", 0, 0.5, 0.6338], ["In", "1c", 0.5, 0.5, 0.5], ["In", "2g", 0, 0.5, 0.8845], ["Bi", "1d", 0, 0, 0.5]], "relaxed_in": "r²SCAN", "starting_structure": "a calculated one from the Alexandria database"}, "ground_state": {"method": "r²SCAN", "program": "our DFT code", "energy_above_hull_meV_per_atom": 100, "magnetic_order": "none"}, "notes_on_the_results": {"notes": ["Within 1.5 eV of the Fermi level the density of states, per eV and atom and averaged over about 0.1 eV, is highest (0.62) at −0.80 eV. Within 1.5 eV of the Fermi level it is lowest (0.26) at −1.20 eV."]}, "run_times": {"this_property": ["Our DFT code, r²SCAN single point with density of states, 2 runs (10 atoms, 256 k-points, 1,372-point k-mesh for the density of states): 46 s each on 16 vCPUs (AMD EPYC).", "Of these, the runs added for the analysis of the shells (methods run: r²SCAN) used 12 vCPU-minutes.", "Of these, the runs added for the analysis of the Fermi level (methods run: r²SCAN) used 12 vCPU-minutes.", "A calculation may also rest on runs that weren't added for it."]}}